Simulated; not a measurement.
{"formula": "Ca5TiN4F2", "space_group": "Amm2", "property": "infrared spectrum", "method": {"name": "r²SCAN, from the harmonic vibrations at Γ and the Born charges", "program": "dft", "known_error": "In our tests of r²SCAN on 200 measured infrared and Raman lines of 41 crystals, half of the frequencies were within 1.6% and nine in ten within 7%, soft ones worst, but no intensity was compared with a measurement."}, "notes": ["By symmetry, the optical modes are 6A2, seen in Raman spectra alone; and 10A1 + 8B1 + 9B2, seen in both Raman and infrared spectra.", "Only a few kinds of bond are examined in naming a mode's motion, so it may also stretch others.", "The lines are at their harmonic, transverse frequencies. Stability away from Γ wasn't calculated. Intensities are areas, averaged over directions and for a mole of the formula as it's written. A relative one has the largest as 100, and is null where symmetry forbids the line. Brackets give the direction of the field that is absorbed. Only the main shares of the kinetic energy are given.", "The remaining notes are on the crystal's structure and ground state.", "The gap in r²SCAN is typically 20 to 30% too narrow, by our tests."], "caution": "Some of these results are doubtful; see the notes after them.", "structure": {"cell": {"a": 6.901, "b": 9.492, "c": 5.704}, "sites": [["Ca", "2a", 0, 0, 0], ["Ca", "8f", 0.2797, 0.1834, 0.4859], ["Ti", "2b", 0.5, 0, 0.0089], ["N", "4c", 0.2716, 0, 0.2116], ["N", "4e", 0.5, 0.1626, 0.8038], ["F", "4d", 0, 0.1962, 0.7547]], "relaxed_in": "r²SCAN", "starting_structure": "a calculated one from the Alexandria database"}, "values": {"infrared_active_lines": 27, "strongest_line_cm-1": 522, "its_intensity_km_per_mol": 1678, "total_intensity_km_per_mol": 10421, "highest_polar_longitudinal_frequency_cm-1": 706, "lines": [{"frequency_cm-1": 119, "symmetry": "A2", "relative_intensity": null, "raman_active": true, "kinetic_energy": "Ca 90%"}, {"frequency_cm-1": 139, "symmetry": "B1 (∥ a)", "relative_intensity": 0, "raman_active": true, "kinetic_energy": "Ca 78%, N 17%"}, {"frequency_cm-1": 153, "symmetry": "A1 (∥ c)", "relative_intensity": 8, "raman_active": true, "kinetic_energy": "F 85%"}, {"frequency_cm-1": 169, "symmetry": "B1 (∥ a)", "relative_intensity": 7, "raman_active": true, "kinetic_energy": "Ca 85%"}, {"frequency_cm-1": 173, "symmetry": "A2", "relative_intensity": null, "raman_active": true, "kinetic_energy": "Ca 96%"}, {"frequency_cm-1": 176, "symmetry": "B2 (∥ b)", "relative_intensity": 0, "raman_active": true, "kinetic_energy": "F 52%, Ca 31%"}, {"frequency_cm-1": 208, "symmetry": "A2", "relative_intensity": null, "raman_active": true, "kinetic_energy": "F 67%, Ca 20%"}, {"frequency_cm-1": 209, "symmetry": "A1 (∥ c)", "relative_intensity": 0, "raman_active": true, "kinetic_energy": "Ca 64%, F 25%"}, {"frequency_cm-1": 214, "symmetry": "B2 (∥ b)", "relative_intensity": 11, "raman_active": true, "kinetic_energy": "Ca 51%, F 45%"}, {"frequency_cm-1": 217, "symmetry": "B1 (∥ a)", "relative_intensity": 2, "raman_active": true, "kinetic_energy": "Ca 96%"}, {"frequency_cm-1": 234, "symmetry": "B1 (∥ a)", "relative_intensity": 29, "raman_active": true, "kinetic_energy": "F 78%, Ca 19%"}, {"frequency_cm-1": 238, "symmetry": "B2 (∥ b)", "relative_intensity": 7, "raman_active": true, "kinetic_energy": "Ca 86%"}, {"frequency_cm-1": 243, "symmetry": "A1 (∥ c)", "relative_intensity": 0, "raman_active": true, "kinetic_energy": "Ca 90%"}, {"frequency_cm-1": 250, "symmetry": "A2", "relative_intensity": null, "raman_active": true, "kinetic_energy": "Ca 55%, F 24%, N 21%"}, {"frequency_cm-1": 262, "symmetry": "A1 (∥ c)", "relative_intensity": 0, "raman_active": true, "kinetic_energy": "F 69%, Ca 28%"}, {"frequency_cm-1": 279, "symmetry": "B2 (∥ b)", "relative_intensity": 63, "raman_active": true, "kinetic_energy": "Ca 45%, N 21%, F 20%"}, {"frequency_cm-1": 280, "symmetry": "A1 (∥ c)", "relative_intensity": 47, "raman_active": true, "kinetic_energy": "Ti 40%, Ca 39%"}, {"frequency_cm-1": 290, "symmetry": "B2 (∥ b)", "relative_intensity": 1, "raman_active": true, "kinetic_energy": "F 59%, Ca 26%"}, {"frequency_cm-1": 298, "symmetry": "B1 (∥ a)", "relative_intensity": 20, "raman_active": true, "kinetic_energy": "Ti 46%, Ca 31%, N 22%"}, {"frequency_cm-1": 307, "symmetry": "A1 (∥ c)", "relative_intensity": 1, "raman_active": true, "kinetic_energy": "Ca 97%"}, {"frequency_cm-1": 307, "symmetry": "B2 (∥ b)", "relative_intensity": 0, "raman_active": true, "kinetic_energy": "Ca 95%"}, {"frequency_cm-1": 331, "symmetry": "A2", "relative_intensity": null, "raman_active": true, "kinetic_energy": "N 66%, Ca 33%", "motion": "turns TiN₄ groups"}, {"frequency_cm-1": 391, "symmetry": "A2", "relative_intensity": null, "raman_active": true, "kinetic_energy": "N 94%", "motion": "bends TiN₄ groups"}, {"frequency_cm-1": 397, "symmetry": "B2 (∥ b)", "relative_intensity": 4, "raman_active": true, "kinetic_energy": "N 83%"}, {"frequency_cm-1": 433, "symmetry": "B1 (∥ a)", "relative_intensity": 8, "raman_active": true, "kinetic_energy": "N 90%", "motion": "bends TiN₄ groups"}, {"frequency_cm-1": 443, "symmetry": "B2 (∥ b)", "relative_intensity": 42, "raman_active": true, "kinetic_energy": "N 75%, Ti 21%"}, {"frequency_cm-1": 444, "symmetry": "A1 (∥ c)", "relative_intensity": 14, "raman_active": true, "kinetic_energy": "N 95%", "motion": "bends TiN₄ groups"}, {"frequency_cm-1": 470, "symmetry": "B1 (∥ a)", "relative_intensity": 32, "raman_active": true, "kinetic_energy": "N 77%, Ca 21%", "motion": "turns TiN₄ groups"}, {"frequency_cm-1": 522, "symmetry": "A1 (∥ c)", "relative_intensity": 100, "raman_active": true, "kinetic_energy": "N 77%, Ti 18%", "motion": "bends TiN₄ groups"}, {"frequency_cm-1": 567, "symmetry": "B2 (∥ b)", "relative_intensity": 89, "raman_active": true, "kinetic_energy": "N 81%, Ti 19%", "motion": "stretches Ti–N antisymmetrically"}, {"frequency_cm-1": 569, "symmetry": "B1 (∥ a)", "relative_intensity": 89, "raman_active": true, "kinetic_energy": "N 67%, Ti 30%", "motion": "stretches Ti–N antisymmetrically"}, {"frequency_cm-1": 588, "symmetry": "A1 (∥ c)", "relative_intensity": 48, "raman_active": true, "kinetic_energy": "N 86%", "motion": "stretches Ti–N antisymmetrically"}, {"frequency_cm-1": 692, "symmetry": "A1 (∥ c)", "relative_intensity": 2, "raman_active": true, "kinetic_energy": "N 99%", "motion": "stretches Ti–N symmetrically"}]}, "ground_state": {"method": "r²SCAN", "program": "dft", "energy_above_hull_meV_per_atom": 106, "magnetic_order": "none"}, "notes_on_the_results": {"notes": ["The second strongest line, at 567 cm⁻¹, is 89% as strong as the strongest, so a small error could make them change places.", "The Born charges, as means over directions and each element's atoms, are 2.24 for Ca, 2.90 for Ti, −2.82 for N and −1.42 for F. A line's dipole needn't follow from the mean Born charges, since their principal values run from 1.55 to 3.46 for Ca, from −4.29 to −1.60 for N and from −1.80 to −1.06 for F."]}, "run_times": {"this_property": ["r²SCAN DFPT Γ-point phonons, permittivity and Born charges with their ground state (12 atoms, 96 k-points, further k-points of its own for the field's response): 41 s on 16 vCPUs (Intel Xeon)."]}}